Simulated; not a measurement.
{"formula": "CaYAl3O7", "space_group": "P2_1", "property": "dielectric response", "method": {"name": "r²SCAN perturbation theory, at 0 K", "program": "dft", "known_error": "In our tests against measurements, in r²SCAN, electronic permittivities of main-group and closed-shell compounds were typically 4% too high (65 crystals), and static ones under 20 were 4% off (85, mostly measured at room temperature)."}, "notes": ["The indices and the reflectance, at normal incidence, hold well below the gap and above the vibrations, and the polarisability is by Clausius and Mossotti's relation. A single permittivity is a mean over directions, and the single index and the reflectance follow from the mean electronic permittivity. The principal indices are listed lowest first, and the birefringence is their spread.", "Tensors have x along a and y in the plane of a and b, and a Born tensor is that of the atom at its site's listed position, with a row for each direction of the field. An element's sites are numbered in the structure's order.", "The listed frequencies are harmonic, at Γ and transverse, with each degenerate set given once. Stability away from Γ wasn't calculated.", "The static permittivity is for a cell that keeps its shape, so it leaves out any part from a piezoelectric strain.", "The remaining notes are on the crystal's structure and ground state.", "The gap in r²SCAN is typically 20 to 30% too narrow, by our tests."], "caution": "The crystal's structure or ground state is in some doubt; see the notes after the results.", "structure": {"cell": {"a": 5.044, "b": 7.675, "c": 7.693, "beta": 90.68}, "sites": [["Ca", "2a", 0.0224, 0, 0.0817], ["Y", "2a", 0.0063, 0.6798, 0.4053], ["Al", "2a", 0.4621, 0.1967, 0.8902], ["Al", "2a", 0.4545, 0.4851, 0.6027], ["Al", "2a", 0.5007, 0.8398, 0.7414], ["O", "2a", 0.2028, 0.9839, 0.4044], ["O", "2a", 0.1964, 0.6991, 0.1276], ["O", "2a", 0.2769, 0.4216, 0.4126], ["O", "2a", 0.2976, 0.0064, 0.8197], ["O", "2a", 0.3068, 0.3491, 0.7543], ["O", "2a", 0.3019, 0.6874, 0.6325], ["O", "2a", 0.3246, 0.2351, 0.093]], "relaxed_in": "r²SCAN", "starting_structure": "a calculated one from the Materials Project"}, "values": {"static_permittivity": 12.5, "electronic_permittivity": 3.07, "ionic_permittivity": 9.4, "refractive_index": 1.75, "principal_refractive_indices": [1.745, 1.755, 1.757], "birefringence": 0.011, "reflectance_below_the_gap": 0.075, "electronic_polarisability_Å3_per_formula_unit": 14.5, "static_permittivity_tensor": [[7.8, 0, 0.62], [0, 13.9, 0], [0.62, 0, 15.7]], "electronic_permittivity_tensor": [[3.05, 0, 0], [0, 3.08, 0], [0, 0, 3.09]], "born_charges_e": [{"site": "Ca", "mean": 2.44, "tensor": [[2.31, 0.14, -0.05], [0.15, 2.43, -0.27], [-0.05, -0.36, 2.57]]}, {"site": "Y", "mean": 3.64, "tensor": [[3.61, -0.03, 0.13], [-0.04, 3.71, -0.35], [0.17, -0.27, 3.62]]}, {"site": "Al1", "mean": 2.44, "tensor": [[2.56, 0, 0.03], [0.04, 2.26, 0.05], [-0.13, 0.03, 2.5]]}, {"site": "Al2", "mean": 2.44, "tensor": [[2.67, 0, 0], [-0.02, 2.43, -0.02], [0, -0.03, 2.22]]}, {"site": "Al3", "mean": 2.63, "tensor": [[2.38, 0.02, -0.02], [-0.03, 2.75, -0.03], [0.09, 0.02, 2.75]]}, {"site": "O1", "mean": -2.02, "tensor": [[-2.17, 0.03, 0.16], [0.02, -2.11, -0.31], [0.12, -0.29, -1.78]]}, {"site": "O2", "mean": -2.0, "tensor": [[-2.14, 0.01, 0.23], [0, -1.73, -0.02], [0.19, -0.05, -2.14]]}, {"site": "O3", "mean": -1.9, "tensor": [[-1.9, 0.22, 0.17], [0.24, -1.97, -0.04], [0.1, 0, -1.83]]}, {"site": "O4", "mean": -1.89, "tensor": [[-1.79, 0.19, 0.01], [0.14, -2.0, -0.09], [0.07, -0.07, -1.87]]}, {"site": "O5", "mean": -1.97, "tensor": [[-2.0, -0.1, -0.11], [-0.09, -1.95, 0.24], [-0.05, 0.23, -1.95]]}, {"site": "O6", "mean": -1.92, "tensor": [[-1.88, -0.1, -0.45], [-0.06, -2.02, -0.14], [-0.46, -0.16, -1.87]]}, {"site": "O7", "mean": -1.89, "tensor": [[-1.67, -0.21, -0.11], [-0.23, -1.78, -0.2], [-0.05, -0.21, -2.23]]}], "infrared_active_frequencies_cm-1": [43, 75, 84, 95, 139, 146, 149, 161, 163, 177, 185, 188, 201, 203, 212, 216, 222, 229, 239, 245, 251, 256, 269, 279, 292, 293, 296, 304, 305, 310, 315, 334, 336, 345, 373, 383, 383, 397, 400, 427, 428, 436, 480, 505, 509, 584, 607, 615, 620, 626, 644, 664, 674, 684, 715, 766, 773, 774, 781, 785, 793, 813, 819, 845, 867, 873, 886, 923, 926], "permittivity_that_each_adds": [0.92, 0.01, 0.1, 0.05, 1.69, 1.62, 0.26, 0.39, 0.29, 0.02, 0.05, 0.02, 0.07, 0.0, 0.01, 0.43, 0.01, 0.38, 0.01, 0.16, 0.3, 0.11, 0.03, 0.03, 0.03, 0.07, 0.07, 0.06, 0.06, 0.16, 0.0, 0.19, 0.01, 0.08, 0.14, 0.22, 0.35, 0.09, 0.02, 0.0, 0.0, 0.01, 0.0, 0.02, 0.01, 0.01, 0.01, 0.0, 0.06, 0.02, 0.0, 0.0, 0.02, 0.0, 0.02, 0.04, 0.03, 0.0, 0.02, 0.24, 0.16, 0.12, 0.0, 0.01, 0.0, 0.0, 0.05, 0.01, 0.0], "other_optical_frequencies_cm-1": [], "highest_polar_longitudinal_frequency_cm-1": 940}, "ground_state": {"method": "r²SCAN", "program": "dft", "energy_above_hull_meV_per_atom": 30, "magnetic_order": "none"}, "notes_on_the_results": {"notes": ["Of the 9.40 that the ions add to the mean permittivity, 1.69 comes from the vibration at 139 cm⁻¹ (kinetic energy 51% Y, 25% O and 15% Ca), 1.62 from that at 146 cm⁻¹ (39% Y, 27% O and 24% Ca) and 0.92 from that at 43 cm⁻¹ (43% O, 38% Ca and 19% Y). The polar vibrations' mean frequency, weighted by what each adds and taken over inverse squares, is 111 cm⁻¹.", "The lowest optical vibration's kinetic energy is 43% O, 38% Ca and 19% Y, and the highest one's 76% O and 24% Al.", "The remaining notes are on the crystal's structure and ground state.", "Learned potentials relaxed some other structures of this formula and put them higher, and DFT didn't calculate them, so one may still be lower."]}, "run_times": {"this_property": ["r²SCAN DFPT Γ-point phonons, permittivity and Born charges with their ground state (24 atoms, 45 k-points, further k-points of its own for the field's response): 67 s on 16 vCPUs (AMD EPYC)."]}}